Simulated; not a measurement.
{"material": "AlN with Ca on 8.33% of the cation sites and V on 4.17% of the cation sites, stress-free", "series": ["AlN with 4 X on cation sites and 2 V on cation sites, in a cell of 48 formula units, stress-free: the element X changes", "AlN with 4 Ca on cation sites and 2 X on cation sites, in a cell of 48 formula units, stress-free: the element X changes", "AlN with 2n Ca on cation sites and n V on cation sites, in a cell of 48 formula units, stress-free: the number n changes"], "method": "Plane-wave PAW DFT in our DFT code, with static nuclei, in a neutral periodic cell of 48 formula units, Al42Ca4V2N48. Structures were searched with the learned potential PET-MAD, which also proposed the steps, and relaxed on r²SCAN+rVV10's forces at the k-point (¼, ¼, ¼). Values in r²SCAN, PBEsol and LDA are each relaxed again in that functional, on its own lattice, and HSE06's are single points on the r²SCAN+rVV10 structures. Energies, gaps and charges are taken on four k-points that include Γ, after a search for lower electronic states, which also tries spin in the main method, and in the others if the gap is narrow. A gap is between the last filled and the first empty level there, a defect's included. The smooth cutoff is centred at 570 eV, or 510 eV in HSE06. The cell's size and c/a are free, and it keeps its hexagonal or cubic shape. The cations are in one fixed quasi-random arrangement. Coordinations are Hoppe's effective ones, with their weighted bond lengths. The layered structure is the wurtzite's own cell, relaxed with each column's mean buckling held at zero, so it needn't be a minimum. Rock salt and zinc blende have a quasi-random arrangement of their own. Two cells' levels are lined up by the mean electrostatic potential at their N atoms. There is no vibrational, surface or interface energy.", "known_errors": ["The checks against measurements give mean differences, for r²SCAN+rVV10 unless another method is named. Our marks were set beforehand. A value's is in brackets, and changes between compositions or stresses have to be within 50% of their size, with 80% going the right way.", "The lattice constant a, against AlScN and GaScN films: 0.8% off on 13 values (mark 1%); the changes are 31% off; 9 of 9 go the right way. This met our marks.", "The ratio c/a, against AlScN, AlBN, GaScN and ZnMgO films: 0.9% off on 20 values (mark 1.5%); the changes are 33% off; 12 of 12 go the right way. This met our marks.", "The HSE06 gap, against AlScN, AlBN, AlYN and ZnMgO films: 12% off on 13 values (mark 10%); the changes are 39% off; 7 of 8 go the right way. This missed our marks.", "The dopant's share past which rock salt is lower than wurtzite, against where it first appears in films: 33% off on 4 values (mark 25%). This missed our marks. It's 49% against 35 to 40% in AlScN, 37% against 58% in ZnMgO, and 19% against 30% in AlCrN.", "Other dopants weren't checked, nor the effects of vacancies or strain.", "VASP's r²SCAN+rVV10 differs by 1% on 7 energies (of 339 meV per formula unit on average).", "In undoped crystals, on 33 energies (of 350 meV per formula unit on average), the differences from the RPA are 3% for r²SCAN+rVV10, 5% for r²SCAN, 9% for PBEsol, 6% for LDA and 4% for HSE06.", "A doped cell's stress-free phases are searched twice, the second time harder. So a lower form may remain.", "Another quasi-random arrangement of the dopants changed 36 energies between phases by 5% on average, and 27 meV per formula unit at most."], "energy_over_the_wurtzite_phase_meV_per_formula_unit": {"layered hexagonal (held flat)": {"r²SCAN+rVV10": 187.1, "r²SCAN": 197.6, "PBEsol": 148.9, "LDA": 142.7, "HSE06": 189.4, "methods_agree_on_the_sign": "yes"}, "rock salt": {"r²SCAN+rVV10": 334.3, "r²SCAN": 376.8, "PBEsol": 236.7, "LDA": 220.5, "HSE06": 341.2, "methods_agree_on_the_sign": "yes"}, "zinc blende": {"r²SCAN+rVV10": 104.5, "r²SCAN": 104.6, "PBEsol": 96.9, "LDA": 99.0, "HSE06": 109.4, "methods_agree_on_the_sign": "yes"}}, "lowest_of_these": {"r²SCAN+rVV10": "wurtzite", "r²SCAN": "wurtzite", "PBEsol": "wurtzite", "LDA": "wurtzite", "HSE06": "wurtzite"}, "changes": {"from": "AlN, stress-free", "the layered hexagonal (held flat) phase's energy over the wurtzite phase's, in meV per formula unit": {"r²SCAN+rVV10": -30.3, "r²SCAN": -29.8, "PBEsol": -35.8, "LDA": -38.5, "HSE06": -26.5, "methods_agree_on_the_sign": "yes"}, "the rock salt phase's energy over the wurtzite phase's, in meV per formula unit": {"r²SCAN+rVV10": 33.4, "r²SCAN": 34.6, "PBEsol": 28.0, "LDA": 26.5, "HSE06": 50.8, "methods_agree_on_the_sign": "yes"}, "the zinc blende phase's energy over the wurtzite phase's, in meV per formula unit": {"r²SCAN+rVV10": 56.6, "r²SCAN": 56.3, "PBEsol": 52.4, "LDA": 53.9, "HSE06": 57.1, "methods_agree_on_the_sign": "yes"}, "the wurtzite phase's gap, in eV": {"r²SCAN+rVV10": -3.5, "r²SCAN": -3.51, "PBEsol": -2.94, "LDA": -3.28, "HSE06": -3.2, "methods_agree_on_the_sign": "yes"}, "the wurtzite phase's last filled and first empty levels, in eV": {"HSE06": [0.84, -2.36]}}, "phases": {"wurtzite": {"search": "PET-MAD relaxed 51 starts, of which 51 kept this phase, and r²SCAN+rVV10 refined 2.", "r²SCAN+rVV10": {"a_A": 3.165, "c_A": 5.021, "c_over_a": 1.587, "mean_u": 0.384, "least_and_most_buckling_of_a_column_A": [0.39, 0.66], "volume_per_cation_site_A3": 21.77, "by_element": {"Al": {"coordination": 3.9, "bond_A": 1.896, "bader_charge_e": 2.5}, "Ca": {"coordination": 4.0, "bond_A": 2.234, "bader_charge_e": 1.43}, "V": {"coordination": 3.7, "bond_A": 1.812, "bader_charge_e": 2.0}, "N": {"coordination": 3.7, "bond_A": 1.895, "bader_charge_e": -2.38}}}, "r²SCAN": {"a_A": 3.169, "c_A": 5.029}, "PBEsol": {"a_A": 3.173, "c_A": 5.025}, "LDA": {"a_A": 3.148, "c_A": 4.982}, "gap_eV": {"r²SCAN+rVV10": 1.39, "r²SCAN": 1.39, "PBEsol": 1.17, "LDA": 1.14, "HSE06": 2.43}}, "layered hexagonal (held flat)": {"r²SCAN+rVV10": {"a_A": 3.343, "c_A": 4.224, "c_over_a": 1.263, "mean_u": 0.5, "least_and_most_buckling_of_a_column_A": [0.0, 0.0], "volume_per_cation_site_A3": 20.44, "by_element": {"Al": {"coordination": 4.5, "bond_A": 1.952, "bader_charge_e": 2.52}, "Ca": {"coordination": 4.9, "bond_A": 2.232, "bader_charge_e": 1.39}, "V": {"coordination": 3.8, "bond_A": 1.85, "bader_charge_e": 2.0}, "N": {"coordination": 4.3, "bond_A": 1.953, "bader_charge_e": -2.4}}}, "r²SCAN": {"a_A": 3.347, "c_A": 4.232}, "PBEsol": {"a_A": 3.354, "c_A": 4.223}, "LDA": {"a_A": 3.328, "c_A": 4.18}, "gap_eV": {"r²SCAN+rVV10": 0.76, "r²SCAN": 0.77, "PBEsol": 0.6, "LDA": 0.59, "HSE06": 1.64}, "last_filled_and_first_empty_levels'_shifts_from_the_wurtzite_phase_eV": {"HSE06": [0.53, -0.26]}}, "rock salt": {"search": "PET-MAD relaxed 51 starts, of which 51 kept this phase, and r²SCAN+rVV10 refined 2.", "r²SCAN+rVV10": {"a_A": 4.123, "volume_per_cation_site_A3": 17.52, "by_element": {"Al": {"coordination": 5.8, "bond_A": 2.036, "bader_charge_e": 2.53}, "V": {"coordination": 5.1, "bond_A": 1.955, "bader_charge_e": 2.05}, "Ca": {"coordination": 6.0, "bond_A": 2.224, "bader_charge_e": 1.37}, "N": {"coordination": 5.6, "bond_A": 2.04, "bader_charge_e": -2.41}}}, "r²SCAN": {"a_A": 4.128}, "PBEsol": {"a_A": 4.129}, "LDA": {"a_A": 4.094}, "gap_eV": {"r²SCAN+rVV10": 0.88, "r²SCAN": 0.91, "PBEsol": 0.68, "LDA": 0.62, "HSE06": 1.7}, "last_filled_and_first_empty_levels'_shifts_from_the_wurtzite_phase_eV": {"HSE06": [0.25, -0.48]}}, "zinc blende": {"search": "PET-MAD relaxed 51 starts, of which 51 kept this phase, and r²SCAN+rVV10 refined 2.", "r²SCAN+rVV10": {"a_A": 4.44, "volume_per_cation_site_A3": 21.88, "by_element": {"Al": {"coordination": 3.9, "bond_A": 1.896, "bader_charge_e": 2.49}, "V": {"coordination": 4.0, "bond_A": 1.824, "bader_charge_e": 1.99}, "Ca": {"coordination": 4.0, "bond_A": 2.232, "bader_charge_e": 1.41}, "N": {"coordination": 3.7, "bond_A": 1.897, "bader_charge_e": -2.38}}}, "r²SCAN": {"a_A": 4.446}, "PBEsol": {"a_A": 4.449}, "LDA": {"a_A": 4.413}, "gap_eV": {"r²SCAN+rVV10": 0.6, "r²SCAN": 0.61, "PBEsol": 0.47, "LDA": 0.43, "HSE06": 1.58}, "last_filled_and_first_empty_levels'_shifts_from_the_wurtzite_phase_eV": {"HSE06": [0.49, -0.37]}}}, "r²SCAN+rVV10_structure_of_the_wurtzite_phase": {"cell_A": [[9.494, 0.0, 0.0], [0.0, 10.963, 0.0], [0.0, 0.0, 10.041]], "fractional_positions": {"Al": "0.9989 0.0019 0.0018; 0.1660 0.2487 0.9996; 0.0004 0.1605 0.2492; 0.1601 0.4148 0.2480; 0.9964 0.9980 0.4999; 0.1607 0.2532 0.4945; 0.0016 0.1661 0.7492; 0.1558 0.4145 0.7576; 0.0022 0.5030 0.9973; 0.1599 0.7538 0.0028; 0.0081 0.6656 0.2517; 0.1642 0.9164 0.2505; 0.9950 0.4970 0.5070; 0.1619 0.7537 0.4950; 0.9960 0.6657 0.7505; 0.1636 0.9214 0.7591; 0.3333 0.0015 0.0001; 0.5033 0.2489 0.0048; 0.3327 0.1739 0.2466; 0.5005 0.4123 0.2497; 0.5086 0.2454 0.4919; 0.3346 0.1615 0.7538; 0.3320 0.4969 0.0121; 0.5037 0.7530 0.9979; 0.3293 0.6708 0.2518; 0.5039 0.9200 0.2509; 0.5000 0.7548 0.4960; 0.5002 0.9203 0.7566; 0.6686 0.0008 0.0003; 0.8336 0.2439 0.9962; 0.6709 0.1588 0.2492; 0.6737 0.9963 0.5009; 0.8346 0.2457 0.5054; 0.6658 0.1587 0.7477; 0.8341 0.4160 0.7460; 0.6659 0.5043 0.9933; 0.8341 0.7523 0.9968; 0.8343 0.9206 0.2523; 0.6774 0.4953 0.5067; 0.8390 0.7524 0.4989; 0.6730 0.6702 0.7497; 0.8361 0.9173 0.7512", "Ca": "0.3346 0.0067 0.4954; 0.4941 0.4109 0.7458; 0.3315 0.4952 0.4845; 0.8348 0.4122 0.2500", "V": "0.3267 0.6757 0.7546; 0.6642 0.6728 0.2492", "N": "0.0005 0.9954 0.1893; 0.1627 0.2490 0.1862; 0.9986 0.1614 0.4421; 0.1332 0.4080 0.4298; 0.0005 0.9999 0.6924; 0.1695 0.2524 0.6910; 0.0031 0.1653 0.9372; 0.1689 0.4161 0.9437; 0.0216 0.5146 0.1778; 0.1679 0.7525 0.1887; 0.9985 0.6627 0.4432; 0.1411 0.9079 0.4335; 0.0010 0.5015 0.6988; 0.1643 0.7534 0.6955; 0.9981 0.6704 0.9385; 0.1637 0.9170 0.9478; 0.3343 0.0012 0.1965; 0.5072 0.2470 0.1917; 0.3320 0.2005 0.4275; 0.5347 0.4067 0.4333; 0.3306 0.9947 0.7204; 0.4997 0.2194 0.6773; 0.3351 0.1694 0.9456; 0.4999 0.4185 0.9691; 0.3332 0.5009 0.2049; 0.5007 0.7508 0.1890; 0.3327 0.6934 0.4348; 0.5282 0.9072 0.4329; 0.3019 0.5291 0.7112; 0.4977 0.7481 0.6923; 0.3319 0.6691 0.9423; 0.5021 0.9160 0.9464; 0.6677 0.9946 0.1878; 0.8349 0.2220 0.1794; 0.6742 0.1588 0.4391; 0.8361 0.4112 0.4722; 0.6695 0.9920 0.6929; 0.8326 0.2454 0.6973; 0.6645 0.1646 0.9374; 0.8324 0.4168 0.9458; 0.6465 0.5270 0.1860; 0.8309 0.7482 0.1924; 0.6692 0.6640 0.4330; 0.8351 0.9143 0.4407; 0.6845 0.5142 0.6912; 0.8359 0.7534 0.6890; 0.6676 0.6715 0.9394; 0.8344 0.9169 0.9418"}}, "run_times": ["one phase's search with PET-MAD, and its r²SCAN+rVV10 relaxations in our DFT code, 6 runs (96 atoms): 77 to 423 s each on 8 vCPUs (AMD EPYC, Intel Xeon).", "one route's r²SCAN+rVV10 relaxations and elastic bands in our DFT code, with starts and steps from PET-MAD (96 atoms): 772 s on 8 vCPUs (AMD EPYC).", "r²SCAN+rVV10 single points in our DFT code, with a search for lower electronic states and Bader charges (96 atoms): 1,094 s on 8 vCPUs (Intel Xeon).", "the phases, bands and saddle relaxed again in r²SCAN, in our DFT code, with steps from PET-MAD (96 atoms): 500 s on 8 vCPUs (AMD EPYC).", "r²SCAN single points in our DFT code, with a search for lower electronic states (96 atoms): 721 s on 8 vCPUs (Intel Xeon).", "the phases, bands and saddle relaxed again in PBEsol, in our DFT code, with steps from PET-MAD (96 atoms): 338 s on 8 vCPUs (Intel Xeon).", "PBEsol single points in our DFT code, with a search for lower electronic states (96 atoms): 262 s on 8 vCPUs (Intel Xeon).", "the phases, bands and saddle relaxed again in LDA, in our DFT code, with steps from PET-MAD (96 atoms): 316 s on 8 vCPUs (AMD EPYC).", "LDA single points in our DFT code, with a search for lower electronic states (96 atoms): 228 s on 8 vCPUs (AMD EPYC).", "HSE06 single points in our DFT code, with a search for lower electronic states (96 atoms): 2,424 s on 16 vCPUs (AMD EPYC)."]}